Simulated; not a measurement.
{"formula": "AgCrZrS4", "space_group": "P2/m", "property": "magnetic ground state among collinear orders", "method": {"name": "r²SCAN", "program": "dft", "known_error": "On insulators without a U in our tests, it told rightly whether a magnet has a net moment or is an antiferromagnet in 124 of 135, missed measured ordered moments by 0.4 μB on average, and gave an order to 9 of 22 that really have none. Its competing phases and elements may have used any of our builds. Put on one zero, their energies agreed within 0.13 meV per atom in nine of ten, but about one magnetic run in fifty ended in another state."}, "notes": ["The moments are spins alone, and a site's is that within a sphere whose radius is about 0.4 of its atom's shortest bond.", "A label such as S2 counts that element's sites, in the structure's order."], "caution": "Some of these results are doubtful; see the notes after them.", "structure": {"cell": {"a": 6.176, "b": 3.613, "c": 6.457, "beta": 91.18}, "sites": [["Ag", "1a", 0, 0, 0], ["Cr", "1c", 0, 0, 0.5], ["Zr", "1h", 0.5, 0.5, 0.5], ["S", "2m", 0.319, 0, 0.2775], ["S", "2n", 0.1568, 0.5, 0.7141]], "relaxed_in": "r²SCAN", "starting_structure": "a calculated one from the Materials Project"}, "values": {"magnetic_order": "antiferromagnetic", "kind_of_order_is_decided_in_this_method": true, "net_moment_μB_per_formula_unit": 0.0, "site_moments_μB": {"Cr": [2.78, -2.78], "S2": [0.04, -0.04]}, "list_of_orders": [{"order": "the ground state's order (spins opposed in none of the Cr–Cr pairs at 3.61 Å, all at 6.18 Å and all at 6.46 Å)", "energy_meV_per_magnetic_atom": -8.8}, {"order": "spins opposed in none of the Cr–Cr pairs at 3.61 Å, all at 6.18 Å and none at 6.46 Å", "energy_meV_per_magnetic_atom": -6.9}, {"order": "spins opposed in none of the Cr–Cr pairs at 3.61 Å, none at 6.18 Å and all at 6.46 Å", "energy_meV_per_magnetic_atom": -2.0}, {"order": "parallel spins", "energy_meV_per_magnetic_atom": 0}, {"order": "spins opposed in all of the Cr–Cr pairs at 3.61 Å, none at 6.18 Å and none at 6.46 Å", "energy_meV_per_magnetic_atom": 15.1}]}, "ground_state": {"method": "r²SCAN", "program": "dft", "energy_above_hull_meV_per_atom": 28}, "notes_on_the_results": {"notes": ["By their coarse meshes of k-points, the list's energies can be several meV off.", "Another structure of this formula, one from the Materials Project in space group Imma, lies 23 meV per atom below the crystal.", "Spins are parallel out to 3.61 Å, and opposed in all of the Cr–Cr pairs at 6.18 Å and in all at 6.46 Å. The spins form alternating (1 0 −1) layers, 4.5 Å apart.", "This is the lowest state found from ten collinear starts. The list's distances and energies, per Cr, are from rougher runs with fewer k-points, on the structure relaxed from parallel spins. With the full k-points, and relaxed only where that promised a gain, this state lies 8.6 meV per Cr below parallel spins. Relaxing this order promised next to no gain, so its structure is the one to which the parallel start relaxed. The list leaves out further states, from +4.0 up.", "Without a U, the gap in r²SCAN of a compound with moments on an open d shell can be several times too narrow."]}}